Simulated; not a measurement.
{"formula": "HfZr3O8", "space_group": "P1", "property": "point defect", "of": {"defect": "Mn on Hf's site"}, "method": {"name": "r²SCAN supercell at one k-point, searched from several starting structures in PBEsol, relaxed in VASP, given its energies by single points in our DFT code, corrected for its size, and set against HSE06's band edges", "program": "VASP 6.6.1 for the supercells' structures, with our DFT code for their energies, our DFT code for the band edges and the permittivity, and pydefect 0.10.1 for the correction", "known_error": "Twenty-nine levels of Ti to Cu, nearly all in tetrahedral semiconductors, were 0.2 eV from measured ones on average, but both in gaps of over 3.5 eV were 0.8 too high; formation energies were 0.5 eV off for Schottky and Frenkel pairs, nearly all in halides, and a like calculation of neutral oxygen vacancies was 0.8 eV off. All those tests but the oxygen vacancies' had VASP's energies for the supercells, and not our DFT code's. The cells weren't relaxed again in our DFT code, which would usually change the energies only slightly. A capture's relaxation and emission peak are more sensitive to that."}, "notes": ["Those differ slightly, which adds to the error of any difference between the runs, and can by itself fail a check.", "Charges from +3 to −3 were calculated, in a supercell of 96 atoms whose images lie 10.6 Å apart. There, at one mean-value k-point, away from Γ, VASP relaxed 69 defect structures with PBEsol, and then, with r²SCAN, the best at each charge that the defect held. A relaxation stops, often at its first step in the second functional, once it is predicted to gain under 4 meV more in the first or 8 meV in the second, and that gain is counted. One that runs out of steps may have up to 50 meV left. The size correction (after Kumagai and Oba) uses a static permittivity of 21 to 27 by axis.", "The remaining notes are on the crystal's structure and ground state.", "The gap in r²SCAN is typically 20 to 30% too narrow, by our tests."], "caution": "Some of these results are doubtful; see the notes after them.", "structure": {"cell": {"a": 5.062, "b": 5.088, "c": 5.276, "alpha": 89.92, "beta": 89.98, "gamma": 89.85}, "sites": [["Hf", "1a", 0, 0, 0], ["Zr", "1a", 0.0015, 0.4996, 0.5627], ["Zr", "1a", 0.534, 0.9992, 0.501], ["Zr", "1a", 0.5339, 0.4999, 0.0624], ["O", "1a", 0.1996, 0.8585, 0.6688], ["O", "1a", 0.2, 0.3551, 0.8999], ["O", "1a", 0.3337, 0.8597, 0.1672], ["O", "1a", 0.3392, 0.361, 0.4006], ["O", "1a", 0.732, 0.7508, 0.8025], ["O", "1a", 0.7329, 0.2495, 0.7626], ["O", "1a", 0.8059, 0.7519, 0.3005], ["O", "1a", 0.807, 0.2502, 0.261]], "relaxed_in": "r²SCAN", "starting_structure": "an ordered model of a disordered alloy, made by putting other elements into a structure from the Materials Project or the Crystallography Open Database and relaxing it with the learned potential PET-OMat"}, "values": {"host_band_gap_eV": 5.54, "stable_charges": [3, 2, 1, 0, -1, -2], "transition_levels": [{"charges": "+3/+2", "above_valence_band_eV": 0.16, "below_conduction_band_eV": 5.38}, {"charges": "+2/+1", "above_valence_band_eV": 0.34, "below_conduction_band_eV": 5.2}, {"charges": "+1/0", "above_valence_band_eV": 0.91, "below_conduction_band_eV": 4.63}, {"charges": "0/-1", "above_valence_band_eV": 2.34, "below_conduction_band_eV": 3.2}, {"charges": "-1/-2", "above_valence_band_eV": 3.08, "below_conduction_band_eV": 2.46}], "formation_energy_with_fermi_level_at_valence_band_top_eV": {"+3": -0.23, "+2": -0.07, "+1": 0.27, "0": 1.18, "-1": 3.52, "-2": 6.59}, "formation_energy_with_fermi_level_in_mid_gap_eV": 0.75, "growth_for_these_energies": {"favours_the_defect": "most", "chemical_potentials_from_elements_at_0_K_eV": {"Mn": -3.83, "Hf": -9.21}, "in_equilibrium_with": ["the phases into which the crystal would decompose, in its place", "solid ZrO₂ from the Materials Project", "solid MnO₂ from the Materials Project"]}, "unpaired_electrons": {"+3": 0, "+2": 1, "+1": 2, "0": 3, "-1": 4, "-2": 5}, "capture_of_a_carrier": {"charge_before": -2, "captures": "hole", "zero_phonon_line_eV": 3.08, "relaxation_energy_eV": null, "mean_phonon_energy_meV": null, "huang_rhys_factor": null, "classical_barrier_to_nonradiative_capture_eV": null, "emission_peak_if_radiative_eV": null, "emission_width_at_300_K_eV": null}}, "ground_state": {"method": "r²SCAN", "program": "our DFT code", "energy_above_hull_meV_per_atom": 18, "magnetic_order": "none"}, "notes_on_the_results": {"notes": ["Aligned by the mean electrostatic potential, HSE06's valence-band top lies 0.73 eV below r²SCAN's, and its conduction-band bottom 0.39 eV above r²SCAN's, whose gap is 4.42 eV with the supercell's settings. These values leave out spin–orbit coupling, which hardly changes the ground state's gap. Unless it is said below, a deep level stays put while those edges move, so its depth changes by that edge's shift.", "The formation energies and levels are from single points in our DFT code with r²SCAN, at the same k-point, on the structures that VASP relaxed: the perfect cell's and the defect's at charges of +3, +2, +1, 0, −1, −2 and −3. The elements' energies are our DFT code's too, as the chemical potentials are. The structures, the spins, the orbitals that decide which states count and the relaxation that follows a capture are VASP's. So are r²SCAN's own gap and band edges above, and the energy by which the perfect crystal traps a carrier, which therefore compares only roughly with the energies here.", "With r²SCAN, VASP also ran the states that are stable or nearly so in a larger supercell, of 192 atoms whose images lie 14.3 Å apart, but not every run there finished and came to rest. So they all keep the first cell's energies.", "At a charge of +3, it has 6 O at 1.63 to 2.14 Å, where Hf had 7 O at 2.03 to 2.25 Å (of which 1 O is now 2.97 Å away), and lies 0.3 Å off the site. At a charge of +2, with one unpaired electron and 66% of the atoms' spin on one Mn, it has 6 O at 1.64 to 2.05 Å, where Hf had 7 O at 2.03 to 2.25 Å (of which 1 O is now 2.98 Å away), and lies 0.3 Å off the site. At a charge of +1, with two unpaired electrons and 76% of the atoms' spin on one Mn, it has 6 O at 1.87 to 1.97 Å, where Hf had 7 O at 2.03 to 2.25 Å (of which 1 O is now 2.89 Å away), and lies 0.3 Å off the site. At a charge of 0, with three unpaired electrons and 95% of the atoms' spin on one Mn, it has 6 O at 1.87 to 2.06 Å, where Hf had 7 O at 2.03 to 2.25 Å (of which 1 O is now 2.92 Å away), and lies 0.3 Å off the site. At a charge of −1, with four unpaired electrons and 94% of the atoms' spin on one Mn, it has 5 O at 1.91 to 2.13 Å, where Hf had 7 O at 2.03 to 2.25 Å (of which 2 O are now 2.46 to 2.72 Å away), and lies 0.3 Å off the site.", "These energies put the crystal 18 meV per atom above its competing phases of other formulas, which is within the functional's error, so it is taken as level with them, which narrows the chemical potentials' range or fixes them.", "At a charge of −2 the defect can capture a hole from the valence-band top, which frees 3.08 eV. The energy that the atoms then give to phonons is too sensitive to the small forces that were left on the initial structure, so it isn't given, and nor is what follows from it. Any error in HSE06's gap passes into these energies. Transitions within Mn's own d or f shells weren't calculated. The hole is taken from its band's edge, though by this method it first traps itself in this crystal, by 0.47 eV, which would lower the zero-phonon line by as much.", "Where Mn has a partly filled d or f shell, its levels are less sure, since r²SCAN misplaces such a shell. That near the valence-band top, and at so high a charge, (+3/+2) may not lie in the gap at all, given the error of the correction for the cell's size.", "With the Fermi level at the valence-band top, the formation energy is 13.76 eV at a charge of −3. By these runs that charge is never stable, and in a larger cell the defect may not keep it.", "O₂ is taken as no richer than at 1000 K and 1 bar, and all else is at 0 K. With the Fermi level less than 0.08 eV above the valence-band top, or less than 2.24 eV below the conduction-band bottom, its energy is below zero, so it would form until it had pushed the Fermi level back.", "The level (+3/+2) lies inside r²SCAN's own valence band, and would leave the gap if it moved with that edge to HSE06's. The level (+2/+1) lies inside r²SCAN's own valence band, and would leave the gap if it moved with that edge to HSE06's. By this method, the last hole at a charge of +3 and +2 is bound hardly more deeply, if at all, than one that traps itself in the perfect crystal, which gains 0.47 eV with its self-interaction avoided. So it may belong or pass to the host, and those charges may not be stable. The charge +2 is stable by only 0.09 eV, which is within this method's error, so it may not be stable at all. Its structure at a charge of −2 isn't described here, and may differ by bonds that are broken or made. Only the nearest neighbours are listed, so longer bonds may be left out. HSE06 often makes so wide a gap too narrow, by a few tenths of an eV or, in the widest, by over 2 eV, so levels may lie further from one edge or both than is given, and one just inside the true gap may be missed. The edges' error also passes into the formation energies of charged states, and of those with a shallow or localised carrier."]}, "run_times": {"this_property": ["Our DFT code, r²SCAN single point (12 atoms, 72 k-points): 7 s on 4 vCPUs (AMD EPYC 9R45).", "Our DFT code, HSE06 single point with band energies (12 atoms, 36 k-points, bands at 8 k-points): 76 s on 16 vCPUs (AMD EPYC).", "Our DFT code, r²SCAN single point with band energies (12 atoms, 128 k-points, bands at 4 k-points): 14 s on 4 vCPUs (Intel Xeon 6975P-C).", "Our DFT code, r²SCAN DFPT Γ-point phonons, permittivity and Born charges with their ground state (12 atoms, 72 k-points, further k-points of its own for the field's response): 3.4 min on 4 vCPUs (Intel Xeon Platinum 8259CL).", "pydefect, finite-size charge corrections, 77 runs: 1 to 4 s each on 4 vCPUs, summing to 2.9 min.", "Our DFT code, r²SCAN single point, 8 runs (96 atoms, 1 k-point): from 39 s to 7.0 min (spin-polarised, charged cell) on 4 vCPUs (Intel Xeon), summing to 29 min.", "Its runs, timed or not, include those on the perfect crystal, and any on an element, but not those behind its hull of competing phases."]}}